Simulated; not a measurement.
{"formula": "Yb2In", "space_group": "Pnma", "property": "plasma frequency and Fermi velocity", "method": {"name": "r²SCAN", "program": "The DFT code and BoltzTraP2 26.3.1", "known_error": "In our tests on 28 metals, its plasma frequencies missed the measured ones by 13% in the median and were mostly too high, most of all in the magnets Fe and FeSn, at 1.7 and 2.6 times the measured."}, "notes": ["BoltzTraP2 interpolated the bands from 1820 irreducible k-points. The sums over the Fermi surface are at 300 K, without spin–orbit coupling. The plasma frequency is Drude's, unscreened. All electrons are taken to have one mean free path λ, which isn't calculated. Correlations that make electrons heavier are left out.", "The remaining notes are on the crystal's structure and ground state.", "r²SCAN binds trivalent Yb too weakly, by about 0.6 eV for each Yb atom beyond its usual error, and divalent YbCl₂ by 0.4, in our tests against measurement. It also puts Yb's filled 4f levels too high, which narrows the gap of a compound of divalent Yb or closes it."], "caution": "The crystal's structure or ground state is in some doubt; see the notes after the results.", "values": {"plasma_frequency_eV": 1.68, "rms_fermi_velocity_1e5_m_per_s": 1.49, "resistivity_times_mean_free_path_1e-16_ohm_m2": 28.6, "lowest_plasma_frequency_eV": 1.44, "highest_plasma_frequency_eV": 1.85, "resistivity_times_mean_free_path_along_best_axis_1e-16_ohm_m2": 24.1, "resistivity_times_mean_free_path_along_worst_axis_1e-16_ohm_m2": 39.5}, "structure": {"cell": {"a": 6.913, "b": 5.235, "c": 9.643}, "sites": [["Yb", "4c", 0.0287, 0.25, 0.2121], ["Yb", "4c", 0.1856, 0.25, 0.571], ["In", "4c", 0.2207, 0.25, 0.8971]], "relaxed_in": "r²SCAN", "starting_structure": "a calculated one from the Materials Project"}, "ground_state": {"method": "r²SCAN", "program": "dft", "energy_above_hull_meV_per_atom": 0, "magnetic_order": "none"}, "notes_on_the_results": {"notes": ["The plasma frequency is 1.85 eV along b, 1.74 along a and 1.44 along c, with a root mean square of 1.68. On their own k-mesh, these sums have 1.41 states per eV and atom at the Fermi level.", "The resistivity times λ is 24.1 × 10⁻¹⁶ Ω m² along b, 26.3 along a and 39.5 along c, with a harmonic mean of 28.6.", "The remaining notes are on the crystal's structure and ground state.", "One compound that might be among its lowest competing phases, Yb₂₈In₁₁ (structure by analogy, space group Imm2, with 39 atoms in its primitive cell), went uncalculated, so the energy above the hull may be too low.", "Spin–orbit coupling takes the ground state's density of states at the Fermi level from 1.49 to 3.84 per eV per atom. So large a change may come from a sharp peak, and is then unreliable."]}, "run_times": {"this_property": ["r²SCAN single point with band energies, 12 runs (12 atoms, 120 k-points): from 15 s (bands at 48 k-points) to 47 s (bands at 606 k-points) on 16 vCPUs (AMD EPYC), summing to 6.4 min.", "BoltzTraP2, band interpolation and Boltzmann transport, 5 runs (12 atoms, 60 bands): from 8 s (48 irreducible k-points) to 34 s (1,820 irreducible k-points) on 4 vCPUs (Intel Xeon), summing to 71 s.", "Together these used 1.8 vCPU-hours."]}}